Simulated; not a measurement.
{"formula": "Hf4FeCo3", "space_group": "I4/mmm", "property": "optical response and colour of a metal", "method": {"name": "r²SCAN", "program": "dft", "known_error": "In our tests on 21 metals, its reflectance near 633 nm missed the measured one by 4 percentage points in the median, but by 19 to 28 in copper, TiN and AuAl₂, and in an earlier test by 38 in VN."}, "notes": ["The spectrum is that of independent particles, without local fields or spin–orbit coupling. The free electrons' damping isn't calculated, but taken as 0.1 eV. The transitions between bands are smeared by 0.1 eV, and their lifetimes, which would smooth peaks and dips, are left out.", "A reflectance is a flat surface's at normal incidence, and the colour is that of its mirror reflection in daylight. They and ε are means over polarisations. The film is free-standing and has that mean ε, and the sunlight is AM1.5G. The sphere is far smaller than the wavelength, and a value for a range is a mean over photon energy. The dip is the lowest clear local minimum from 390 to 750 nm, and its place is only rough.", "These are the figures of the magnetic order that is given, and can change much with that order. The plasma energy and colour can be far off if the moments are false.", "The lowest plasmon is taken as the first energy at which ε₁ rises through zero with an ε₂ under 2, or under 5 if that zero is sharp. The strongest peak of energy loss can lie far higher. Over 8 eV ε₁ often grazes zero, so the plasmon can be many eV wide, and another zero could have counted. Its energy hasn't been tested against measurement.", "The remaining notes are on the crystal's structure and ground state.", "r²SCAN puts the magnetic metals Cr, Fe and Co too low in energy beside many of their compounds, so one that has been made can seem unstable, most of all where that element is among its competing phases.", "r²SCAN can give a metal moments that are too large, or that the real one lacks, and can choose the wrong order."], "structure": {"cell": {"a": 4.473, "c": 12.644}, "sites": [["Hf", "8g", 0, 0.5, 0.1241], ["Fe", "2a", 0, 0, 0], ["Co", "2b", 0, 0, 0.5], ["Co", "4e", 0, 0, 0.2506]], "relaxed_in": "r²SCAN", "starting_structure": "a calculated one from the Alexandria database"}, "values": {"unscreened_plasma_energy_of_free_electrons_eV": 4.24, "least_unscreened_plasma_energy_over_polarisations_eV": 4.14, "polarisation_of_plasmon_and_onset": "none, as they are those of the mean ε", "lowest_plasmon_eV": 18.37, "interband_onset_eV": null, "reflectance_percent": {"450 nm": 49, "550 nm": 47, "633 nm": 43, "650 nm": 43}, "permittivity_at_633_nm": {"ε1": 11, "ε2": 15}, "dip_in_reflectance": {"wavelength_nm": 740, "reflectance_percent": 41}, "interband_ε2": {"0.5 eV": 28, "0.75 eV": 14, "1 eV": 14, "1.25 eV": 14, "1.5 eV": 13, "2 eV": 15, "3 eV": 17, "5 eV": 12}, "colour_CIELAB": {"L*": 74, "a*": -2, "b*": -3, "C*": 4}, "sunlight_absorbed_by_an_opaque_piece_percent": 50, "daylight_through_a_10_nm_film_percent": 25, "width_of_hyperbolic_range_eV": 0.0, "absorption_of_a_small_sphere_in_water_um2_per_um3": {"400 to 700 nm": 10, "700 to 1350 nm": 7.6}, "mean_interband_ε2_from_800_to_2500_nm": 15}, "ground_state": {"method": "r²SCAN", "program": "dft", "energy_above_hull_meV_per_atom": 7, "magnetic_order": "ferromagnetic"}, "notes_on_the_results": {"notes": ["The free electrons' plasma energy is 4.24 eV (4.3 across c and 4.1 along c). The mean ε₁ first rises through zero at 1.17 eV, but with an ε₂ of 15 that is too damped to count as a plasmon. The lowest zero that is sharp, or has little loss, is the plasmon at 18.37 eV.", "Up to 8 eV, the mean ε₂ of the transitions between bands has a local peak of 19 at 2.6 eV. It is already over 1 at 0.3 eV, the lowest energy that is looked at, so no onset is given. A clear window, in which it stays under 1 just above the plasmon, is looked for only where the plasmon lies under 5 eV.", "The absorption of a small sphere of it in water has no strong, clear peak between 0.5 and 5 eV, but rises to 45 μm² per μm³ by 5 eV. The sphere's plasmon needs ε₁ near −3.5 and a small ε₂."]}, "run_times": {"this_property": ["r²SCAN single point with independent-particle optics (8 atoms, 800 k-points, 400-point k-mesh for the optics, 169 bands, k·p interpolation between the k-points, spin-polarised): 4.8 min on 4 vCPUs (AMD EPYC)."]}}